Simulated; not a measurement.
{"formula": "LaRh2Al2", "space_group": "P4/nmm", "property": "plasma frequency and Fermi velocity", "method": {"name": "r²SCAN", "program": "The DFT code and BoltzTraP2 26.3.1", "known_error": "In our tests on 28 metals, its plasma frequencies missed the measured ones by 13% in the median and were mostly too high, most of all in the magnets Fe and FeSn, at 1.7 and 2.6 times the measured."}, "notes": ["BoltzTraP2 interpolated the bands from 126 irreducible k-points. The sums over the Fermi surface are at 300 K, without spin–orbit coupling. The plasma frequency is Drude's, unscreened. All electrons are taken to have one mean free path λ, which isn't calculated. Correlations that make electrons heavier are left out."], "values": {"plasma_frequency_eV": 3.75, "rms_fermi_velocity_1e5_m_per_s": 4.79, "resistivity_times_mean_free_path_1e-16_ohm_m2": 17.3, "lowest_plasma_frequency_eV": 2.94, "highest_plasma_frequency_eV": 4.1, "resistivity_times_mean_free_path_along_best_axis_1e-16_ohm_m2": 14.4, "resistivity_times_mean_free_path_along_worst_axis_1e-16_ohm_m2": 29.5}, "structure": {"origin_choice": 2, "cell": {"a": 4.317, "c": 10.123}, "sites": [["La", "2c", 0.25, 0.25, 0.24], ["Rh", "2a", 0.75, 0.25, 0], ["Rh", "2c", 0.25, 0.25, 0.63], ["Al", "2b", 0.75, 0.25, 0.5], ["Al", "2c", 0.25, 0.25, 0.883]], "relaxed_in": "r²SCAN", "starting_structure": "a calculated one from the Open Quantum Materials Database"}, "ground_state": {"method": "r²SCAN", "program": "dft", "energy_above_hull_meV_per_atom": 43, "magnetic_order": "none"}, "notes_on_the_results": {"notes": ["The plasma frequency is 4.10 eV in the ab plane and 2.94 along c, with a root mean square of 3.75. On their own k-mesh, these sums have 0.44 states per eV and atom at the Fermi level.", "The resistivity times λ is 14.4 × 10⁻¹⁶ Ω m² in the ab plane and 29.5 along c, with a harmonic mean of 17.3."]}, "run_times": {"this_property": ["r²SCAN single point with band energies (10 atoms, 256 k-points, bands at 50 k-points): 12 s on 4 vCPUs (AMD EPYC).", "r²SCAN single point with band energies, 2 runs (10 atoms, 256 k-points): 7 s (bands at 126 k-points) and 22 s (bands at 320 k-points) on 16 vCPUs.", "BoltzTraP2, band interpolation and Boltzmann transport, 2 runs (10 atoms, 9 bands): 4 s (50 irreducible k-points) and 5 s (126 irreducible k-points) on 4 vCPUs (Intel Xeon).", "Together these used 9.1 vCPU-minutes."]}}